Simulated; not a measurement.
{"formula": "Pb2P2O7", "space_group": "P-1", "property": "relaxed structure and formation energy", "method": {"name": "r²SCAN", "program": "dft", "known_error": "On oxides and halides in our tests, it missed measured formation enthalpies by 0.07 eV per atom and volumes by 1% on average. Its competing phases and elements may have used any of our builds. Put on one zero, their energies agreed within 0.13 meV per atom in nine of ten, but about one magnetic run in fifty ended in another state."}, "notes": ["A learned potential took the relaxation's first steps, and DFT finished it. No distortion of lower symmetry was looked for, except any that an order of spins or orbitals brings, so the crystal may be unstable against one.", "The values with spin–orbit coupling rest on a further run, with no atom moved. All the others leave it out. In our tests on four compounds of Pb, formation energies lay 0.12 eV per atom below measured enthalpies on average without the coupling, and 0.03 below with it.", "The hull is built from a list of measured and predicted phases of these elements, in the same method. Most of those were relaxed by a learned potential and then loosely by DFT, which in a few left the potential's cell as it was.", "Without spin–orbit coupling, which lowers free atoms of Tl, Pb, Bi and Po, the cohesive energy is too high.", "A label such as Pb1 counts that element's sites, in the structure's order.", "The formation energy is relative to fcc Pb, black P (measured enthalpies usually start from red P or else from white P, which lies higher) and O₂ molecules.", "Our list of phases has no other structure of this formula, so none was compared.", "The gap in r²SCAN is typically 20 to 30% too narrow, by our tests.", "With spin–orbit coupling a gap in r²SCAN is usually too narrow, so it needn't be nearer the real one than the gap without."], "caution": "Some of these results are doubtful; see the notes after them.", "values": {"formation_energy_eV_per_atom": -2.141, "energy_above_hull_meV_per_atom": 0, "cohesive_energy_eV_per_atom": 5.08, "band_gap_eV": 4.3, "gap_is_direct": false, "least_direct_gap_eV": 4.41, "density_g_per_cm3": 6.29, "volume_Å3_per_atom": 14.13, "magnetic_order": "none", "formation_energy_with_spin_orbit_eV_per_atom": -2.074, "band_gap_with_spin_orbit_eV": 3.93, "least_direct_gap_with_spin_orbit_eV": 4.03, "dimensions_of_bonding": 3, "is_polar": false, "nearest_neighbours_Å": {"P–O": 1.51, "Pb–O": 2.42}, "neighbours": {"Pb1": "8 O at 2.42 to 3.00 Å [1 more O at 3.28 Å]", "Pb2, Pb3 and Pb4": "7 O at 2.44 to 3.02 Å [more O from 3.04 Å]", "P1, P2, P3 and P4": "4 O at 1.51 to 1.64 Å", "O1, O11 and O12": "1 P at 1.53 to 1.54 Å and 3 Pb at 2.49 to 2.90 Å", "O2": "1 P at 1.51 Å and 2 Pb at 2.51 and 2.88 Å", "O3": "1 P at 1.51 Å and 1 Pb at 2.42 Å (P–O–Pb 146°)", "O4, O7, O13 and O14": "1 P at 1.51 to 1.53 Å and 2 Pb at 2.44 to 2.84 Å", "O5": "2 P at 1.62 and 1.64 Å (129° apart) and 1 Pb at 3.02 Å", "O6": "2 P at 1.62 and 1.63 Å (131° apart)", "O8": "1 P at 1.53 Å and 3 Pb (1 at 2.47, 1 at 2.92 and 1 at 3.00 Å)", "O9": "1 P at 1.53 Å and 3 Pb (1 at 2.58, 1 at 2.61 and 1 at 2.94 Å)", "O10": "1 P at 1.52 Å and 2 Pb at 2.49 and 2.52 Å"}, "shortest_distances_of_other_pairs_Å": {"Pb–Pb": 3.99}, "lowest_mixture_of_other_formulas": [{"formula": "Pb3P4O13", "space_group": "P-1", "share_of_atoms": 0.606, "formation_energy_eV_per_atom": -2.163, "structure_is_from": "the Materials Project"}, {"formula": "Pb3(PO4)2", "space_group": "C2/c", "share_of_atoms": 0.394, "formation_energy_eV_per_atom": -2.068, "structure_is_from": "the Materials Project"}], "energy_above_that_mixture_meV_per_atom": -16}, "measured": ["Measured at an unlisted temperature: a = 6.914 Å, b = 6.966 Å, c = 12.751 Å, α = 83.18°, β = 88.86° and γ = 89.64° (Mullica et al., Journal of Solid State Chemistry 62, 371, 1986; COD 1530465). The relaxed volume is 2.0% larger. In the measured cell, the relaxed fractional coordinates put every atom within 0.07 Å of its measured place.", "Measured: density 6.52 g/cm³.", "Measured: volume 13.86 Å³/atom (diffraction)."], "structure": {"cell": {"a": 6.973, "b": 6.999, "c": 12.829, "alpha": 83.16, "beta": 89.39, "gamma": 89.67}, "sites": [["Pb", "2i", 0.091, 0.31, 0.1453], ["Pb", "2i", 0.2467, 0.702, 0.3504], ["Pb", "2i", 0.3252, 0.2885, 0.8589], ["Pb", "2i", 0.3496, 0.8757, 0.6328], ["P", "2i", 0.1677, 0.8013, 0.0855], ["P", "2i", 0.1844, 0.1987, 0.4102], ["P", "2i", 0.2321, 0.3956, 0.5984], ["P", "2i", 0.4208, 0.7912, 0.8997], ["O", "2i", 0.008, 0.6819, 0.0434], ["O", "2i", 0.0102, 0.1336, 0.3558], ["O", "2i", 0.0879, 0.9663, 0.1379], ["O", "2i", 0.089, 0.4199, 0.6858], ["O", "2i", 0.1097, 0.2871, 0.5149], ["O", "2i", 0.2937, 0.8935, 0.9852], ["O", "2i", 0.2914, 0.6443, 0.8566], ["O", "2i", 0.2999, 0.3544, 0.3437], ["O", "2i", 0.3039, 0.6685, 0.154], ["O", "2i", 0.3013, 0.5835, 0.5387], ["O", "2i", 0.3173, 0.0297, 0.4489], ["O", "2i", 0.3947, 0.2599, 0.6383], ["O", "2i", 0.4039, 0.2989, 0.0433], ["O", "2i", 0.4703, 0.9571, 0.8175]], "relaxed_in": "r²SCAN", "before_relaxation": {"source": "a measured one from the Crystallography Open Database", "space_group": "P-1", "cell": {"a": 6.914, "b": 6.966, "c": 12.751, "alpha": 83.18, "beta": 88.86, "gamma": 89.64}, "sites": [["Pb", "2i", 0.091, 0.3111, 0.1472], ["Pb", "2i", 0.246, 0.7046, 0.3502], ["Pb", "2i", 0.3271, 0.2895, 0.86], ["Pb", "2i", 0.3476, 0.876, 0.6334], ["P", "2i", 0.1654, 0.8012, 0.0859], ["P", "2i", 0.185, 0.1976, 0.4102], ["P", "2i", 0.2333, 0.3969, 0.6], ["P", "2i", 0.4207, 0.793, 0.8987], ["O", "2i", 0.008, 0.681, 0.043], ["O", "2i", 0.017, 0.136, 0.359], ["O", "2i", 0.081, 0.965, 0.138], ["O", "2i", 0.087, 0.42, 0.687], ["O", "2i", 0.112, 0.287, 0.515], ["O", "2i", 0.294, 0.892, 0.987], ["O", "2i", 0.296, 0.646, 0.855], ["O", "2i", 0.3, 0.355, 0.343], ["O", "2i", 0.3, 0.67, 0.155], ["O", "2i", 0.305, 0.589, 0.536], ["O", "2i", 0.313, 0.025, 0.452], ["O", "2i", 0.391, 0.263, 0.639], ["O", "2i", 0.402, 0.297, 0.045], ["O", "2i", 0.475, 0.961, 0.818]]}}, "notes_on_the_results": {"notes": ["Through its 7 to 8 O, each Pb shares edges with 4 Pb and 1 to 2 P, and corners with 2 to 3 Pb and 4 to 6 P. Through its 4 O, each P shares edges with 0 to 2 Pb, and corners with 4 to 6 Pb and 1 P (P–O–P 129 to 131°).", "The relaxed crystal is itself among the listed phases, one from the Materials Project, and the Materials Project or the COD lists a sample in its space group.", "No moments survive from a start with parallel spins.", "The band gap is indirect, from a point near k = (0.34, 0.12, 0.01) to the zone-boundary point k = (0.5, 0.5, 0.5). The least direct gap lies at a point near k = (0.44, 0.47, 0.56). Here k is in the reciprocal axes of the conventional cell.", "Its band edges weren't searched for again with spin–orbit coupling, so its gap with that may be too wide."]}, "run_times": {"relaxation_and_ground_state": ["The learned potential PET-MAD, first guess at the structure, which DFT may not use (44 atoms): 28 s on 4 vCPUs (Intel Xeon).", "r²SCAN single point, 2 runs (44 atoms): 8 s (12 k-points) and 20 s (16 k-points, spin-polarised) on 16 vCPUs (AMD EPYC).", "r²SCAN relaxation, 2 runs (44 atoms): 33 s (16 k-points, 8 steps) and 33 s (72 k-points, 2 steps) on 16 vCPUs (AMD EPYC).", "r²SCAN single point with band energies, 3 runs (44 atoms, 16 k-points): from 16 s (bands at 30 k-points) to 48 s (bands at 95 k-points) on 16 vCPUs (AMD EPYC), summing to 82 s.", "r²SCAN+SOC single point with band energies (44 atoms, 12 k-points, bands at 14 k-points): 39 s on 16 vCPUs (AMD EPYC).", "Together these used 59 vCPU-minutes."]}}